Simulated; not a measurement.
{"formula": "CaC2", "space_group": "I4/mmm", "property": "an error bar on a formation energy", "method": {"name": "BEEF-vdW's ensemble, starting from the crystal as relaxed in r²SCAN", "program": "VASP 6.6.1", "settings": {"compare": "elements"}, "run_in": "BEEF-vdW", "as_run": ["Energies in BEEF-vdW, by VASP. Each spread is one standard deviation over its ensemble of functionals, with the structures and densities held.", "The crystal was relaxed again in BEEF-vdW, and its volume grew by 3.2%."], "by_quantity": ["formation energy: BEEF-vdW, with its ensemble's spread"], "in_general": "The crystal, its elements and competing phases are relaxed in BEEF-vdW, which has an ensemble of variants (Wellendorff et al., 2012). All variants are GGAs with the same dispersion, so their spread misses shared errors. Of our 124 nonmagnetic compounds, 65% had a measured enthalpy within one spread. BEEF-vdW's formation enthalpies averaged 0.18 eV per atom too shallow for insulators, 0.12 for carbides, nitrides and borides, and about right for intermetallics. VASP gives the energies, their parts, forces and stresses, and ASE makes the ensemble's members from the parts. Our own scripts step the structures to their minima, take differences between phases, and work out the members' spread and shares."}, "notes": ["Energies in BEEF-vdW, by VASP. Each spread is one standard deviation over its ensemble of functionals, with the structures and densities held.", "It wasn't set against any competing phase."], "structure": {"cell": {"a": 3.866, "c": 6.393}, "sites": [["Ca", "2a", 0, 0, 0], ["C", "4e", 0, 0, 0.4021]], "relaxed_in": "r²SCAN", "starting_structure": "a calculated one from the Materials Project"}, "values": {"formation_energy_in_BEEF-vdW_in_eV_per_atom": -0.128, "spread_of_the_formation_energy_over_BEEF-vdW's_ensemble_in_eV_per_atom": 0.2}, "notes_on_the_results": {"notes": ["The crystal was relaxed again in BEEF-vdW, and its volume grew by 3.2%.", "Formation energy: −0.128 eV per atom, with a spread of 0.200, from fcc Ca (space group Fm-3m) and graphite (space group P6_3/mmc)."], "on_the_method": {"uncertainty_of_the_calculation": {"formation energy": "0.2 eV per atom"}}}, "run_times": {"this_calculation": ["VASP, BEEF-vdW single point, 2 runs (3 atoms): 9 s (5×5×5 k-mesh, light settings) and 13 s (432 k-points) on 16 vCPUs (Intel Xeon).", "The learned potential PET-OMat, finite-difference Hessian to precondition DFT's relaxation (3 atoms): 11 s on 4 vCPUs (AMD EPYC).", "VASP, BEEF-vdW relaxation (3 atoms, 5×5×5 k-mesh, 4 steps): 71 s on 16 vCPUs (AMD EPYC).", "VASP, BEEF-vdW single point with its error ensemble, 3 runs: from 15 s (1 atom, 14×14×14 k-mesh) to 32 s (4 atoms, 3,872 k-points) on 16 vCPUs, summing to 63 s.", "Together these used 42 vCPU-minutes."]}}